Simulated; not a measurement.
{"series": "A molecule breaks one of a surface atom's bonds (the etchant: HF; the proton's relay: none; the surface: β-Si₃N₄(0001) with 6.0 NH₂ and 6.0 NH per nm²; the site: 1; the bond: to *NH (a back bond); the atom's end groups: F; the atom's bonds to the solid: 3)", "what_changes": "the reacting element", "about": "These values are gathered from the members' own records, and the series may have further members that aren't given here. A pair of members is compared in the methods that have both. The methods disagree on it if two put it in opposite orders, each by more than any stated margin, and it's otherwise too close to tell if one is within that margin. Signs are counted likewise. A percentage is null where the mean size is within the margin. Agreement between methods doesn't show that they're right.", "quantities": [{"quantity": "the barrier from the lowest earlier minimum on the surface to the saddle, in eV", "methods_and_checks": ["Plane-wave PAW DFT on slabs in VASP 6.6.1, with no zero-point terms. A learned potential proposed the structures, r²SCAN+rVV10 converged them, and any other method is a single point on those. Where 17 saddles from the same search were set against experiments, mostly for small molecules on silicon and metals, r²SCAN+rVV10's energy from the gas was off by 0.38 eV on average (70% of their mean size), and too low in 16. Against seven measured activation energies of eliminations from silanes, halodisilanes and germanes in the gas, r²SCAN+rVV10 with zero-point terms was off by 0.18 eV on average (8%), and missed our mark on the changes between like reactions (0.28 eV off, or about 100% of their mean size). On those molecules ωB97M-V (7%) and CCSD(T) (5%) met our marks. The highest step of one atom's removal didn't predict the measured activation energies of eight whole etches of Si and SiO₂, and missed our mark. Three of those, all by halogens or their atoms, had a stage for which no path to a stable product was found, and the other five were off by 0.8 eV on average (about 80%). These checks, and any counts of repeated searches, are from calculations in our DFT code, another code. The quickest 26 of 28 steps that were searched afresh in both codes had the same sort of outcome, though in one a search found only a part of the path. Their r²SCAN+rVV10 barriers and other energies differed by a mean 0.018 eV (under 2%), and by at most 0.05 eV but for two reaction energies (0.13 and 0.28 eV), whose searches probably found different products. The other 2 weren't compared. RPBE has no dispersion term, so can put a state that dispersion binds, as it does a large adsorbed molecule, far too high. The methods' agreement is therefore also counted without it. A value “on a cluster” is a hybrid's on the slab, corrected to the named method on a cluster that is cut from it, and so isn't independent of that hybrid's."], "members": [{"member": "Ge", "note": "Its own record lists a doubt. The bond may stay as a dative one, so this is an addition across it.", "r²SCAN+rVV10": 0.98, "CCSD(T) on a cluster": 1.3, "HSE06-D3(BJ)": 1.13, "rev-vdW-DF2": 1.0, "RPBE": 1.33, "ωB97M-V on a cluster": 1.15}, {"member": "Hf", "note": "Its own record lists a doubt. The bond may stay as a dative one, so this is an addition across it.", "r²SCAN+rVV10": 0.66, "HSE06-D3(BJ)": 0.68, "rev-vdW-DF2": 0.72, "RPBE": 0.74, "ωB97M-V on a cluster": 0.64}, {"member": "Sn", "note": "Its own record lists a doubt. Its saddle is very loose, or another motion's. The bond may stay as a dative one, so this is an addition across it.", "r²SCAN+rVV10": 0.67, "CCSD(T) on a cluster": 0.83, "HSE06-D3(BJ)": 0.73, "rev-vdW-DF2": 0.71, "RPBE": 0.81, "ωB97M-V on a cluster": 0.79}, {"member": "Ti", "note": "Its own record lists a doubt. The bond may stay as a dative one, so this is an addition across it.", "r²SCAN+rVV10": 0.65, "CCSD(T) on a cluster": 0.74, "HSE06-D3(BJ)": 0.72, "rev-vdW-DF2": 0.69, "RPBE": 0.81, "ωB97M-V on a cluster": 0.74}, {"member": "Zr", "note": "Its own record lists a doubt. The bond may stay as a dative one, so this is an addition across it.", "r²SCAN+rVV10": 0.61, "HSE06-D3(BJ)": 0.65, "rev-vdW-DF2": 0.68, "RPBE": 0.7, "ωB97M-V on a cluster": 0.61}], "agreement": {"margin": 0.03, "all methods but CCSD(T) on a cluster and RPBE and ωB97M-V on a cluster": {"on_each_member's_sign": {"agree": 5, "disagree": 0}, "on_each_pair's_order": {"agree": 4, "disagree": 0, "too_close_to_tell": 6}}, "all methods": {"on_each_member's_sign": {"agree": 5, "disagree": 0}, "on_each_pair's_order": {"agree": 4, "disagree": 0, "too_close_to_tell": 6}}, "HSE06-D3(BJ) against r²SCAN+rVV10": {"on_each_member's_sign": {"agree": 5, "disagree": 0}, "on_each_pair's_order": {"agree": 6, "disagree": 0, "too_close_to_tell": 4}, "mean_difference": 0.068, "mean_absolute_difference_as_percent_of_the_mean_size": 9.5, "mean_absolute_difference_in_changes_between_members_as_percent_of_their_mean_size": 38.2}, "rev-vdW-DF2 against r²SCAN+rVV10": {"on_each_member's_sign": {"agree": 5, "disagree": 0}, "on_each_pair's_order": {"agree": 5, "disagree": 0, "too_close_to_tell": 5}, "mean_difference": 0.046, "mean_absolute_difference_as_percent_of_the_mean_size": 6.4, "mean_absolute_difference_in_changes_between_members_as_percent_of_their_mean_size": 15.8}, "RPBE against r²SCAN+rVV10": {"on_each_member's_sign": {"agree": 5, "disagree": 0}, "on_each_pair's_order": {"agree": 7, "disagree": 0, "too_close_to_tell": 3}, "mean_difference": 0.164, "mean_absolute_difference_as_percent_of_the_mean_size": 23.0, "mean_absolute_difference_in_changes_between_members_as_percent_of_their_mean_size": 80.3}, "ωB97M-V on a cluster against r²SCAN+rVV10": {"on_each_member's_sign": {"agree": 5, "disagree": 0}, "on_each_pair's_order": {"agree": 6, "disagree": 0, "too_close_to_tell": 4}, "mean_difference": 0.072, "mean_absolute_difference_as_percent_of_the_mean_size": 11.2, "mean_absolute_difference_in_changes_between_members_as_percent_of_their_mean_size": 65.8}, "CCSD(T) on a cluster against r²SCAN+rVV10": {"on_each_member's_sign": {"agree": 3, "disagree": 0}, "on_each_pair's_order": {"agree": 2, "disagree": 0, "too_close_to_tell": 1}, "mean_difference": 0.19, "mean_absolute_difference_as_percent_of_the_mean_size": 24.8, "mean_absolute_difference_in_changes_between_members_as_percent_of_their_mean_size": 69.7}}}, {"quantity": "the largest rise on the whole way from the reactants to the products, any desorption included, in eV", "methods_and_checks": ["Plane-wave PAW DFT on slabs in VASP 6.6.1, with no zero-point terms. A learned potential proposed the structures, r²SCAN+rVV10 converged them, and any other method is a single point on those. Where 17 saddles from the same search were set against experiments, mostly for small molecules on silicon and metals, r²SCAN+rVV10's energy from the gas was off by 0.38 eV on average (70% of their mean size), and too low in 16. Against seven measured activation energies of eliminations from silanes, halodisilanes and germanes in the gas, r²SCAN+rVV10 with zero-point terms was off by 0.18 eV on average (8%), and missed our mark on the changes between like reactions (0.28 eV off, or about 100% of their mean size). On those molecules ωB97M-V (7%) and CCSD(T) (5%) met our marks. The highest step of one atom's removal didn't predict the measured activation energies of eight whole etches of Si and SiO₂, and missed our mark. Three of those, all by halogens or their atoms, had a stage for which no path to a stable product was found, and the other five were off by 0.8 eV on average (about 80%). These checks, and any counts of repeated searches, are from calculations in our DFT code, another code. The quickest 26 of 28 steps that were searched afresh in both codes had the same sort of outcome, though in one a search found only a part of the path. Their r²SCAN+rVV10 barriers and other energies differed by a mean 0.018 eV (under 2%), and by at most 0.05 eV but for two reaction energies (0.13 and 0.28 eV), whose searches probably found different products. The other 2 weren't compared. RPBE has no dispersion term, so can put a state that dispersion binds, as it does a large adsorbed molecule, far too high. The methods' agreement is therefore also counted without it. A value “on a cluster” is a hybrid's on the slab, corrected to the named method on a cluster that is cut from it, and so isn't independent of that hybrid's."], "members": [{"member": "Ge", "note": "Its own record lists a doubt. The bond may stay as a dative one, so this is an addition across it.", "r²SCAN+rVV10": 0.98, "CCSD(T) on a cluster": 1.3, "HSE06-D3(BJ)": 1.13, "rev-vdW-DF2": 1.0, "RPBE": 1.33, "ωB97M-V on a cluster": 1.15}, {"member": "Hf", "note": "Its own record lists a doubt. The bond may stay as a dative one, so this is an addition across it.", "r²SCAN+rVV10": 0.66, "HSE06-D3(BJ)": 0.68, "rev-vdW-DF2": 0.72, "RPBE": 0.74, "ωB97M-V on a cluster": 0.64}, {"member": "Sn", "note": "Its own record lists a doubt. Its saddle is very loose, or another motion's. The bond may stay as a dative one, so this is an addition across it.", "r²SCAN+rVV10": 0.67, "CCSD(T) on a cluster": 0.83, "HSE06-D3(BJ)": 0.73, "rev-vdW-DF2": 0.71, "RPBE": 0.81, "ωB97M-V on a cluster": 0.79}, {"member": "Ti", "note": "Its own record lists a doubt. The bond may stay as a dative one, so this is an addition across it.", "r²SCAN+rVV10": 0.65, "CCSD(T) on a cluster": 0.74, "HSE06-D3(BJ)": 0.72, "rev-vdW-DF2": 0.69, "RPBE": 0.81, "ωB97M-V on a cluster": 0.74}, {"member": "Zr", "note": "Its own record lists a doubt. The bond may stay as a dative one, so this is an addition across it.", "r²SCAN+rVV10": 0.61, "HSE06-D3(BJ)": 0.65, "rev-vdW-DF2": 0.68, "RPBE": 0.7, "ωB97M-V on a cluster": 0.61}], "agreement": {"margin": 0.03, "all methods but CCSD(T) on a cluster and RPBE and ωB97M-V on a cluster": {"on_each_member's_sign": {"agree": 5, "disagree": 0}, "on_each_pair's_order": {"agree": 4, "disagree": 0, "too_close_to_tell": 6}}, "all methods": {"on_each_member's_sign": {"agree": 5, "disagree": 0}, "on_each_pair's_order": {"agree": 4, "disagree": 0, "too_close_to_tell": 6}}, "HSE06-D3(BJ) against r²SCAN+rVV10": {"on_each_member's_sign": {"agree": 5, "disagree": 0}, "on_each_pair's_order": {"agree": 6, "disagree": 0, "too_close_to_tell": 4}, "mean_difference": 0.068, "mean_absolute_difference_as_percent_of_the_mean_size": 9.5, "mean_absolute_difference_in_changes_between_members_as_percent_of_their_mean_size": 38.2}, "rev-vdW-DF2 against r²SCAN+rVV10": {"on_each_member's_sign": {"agree": 5, "disagree": 0}, "on_each_pair's_order": {"agree": 5, "disagree": 0, "too_close_to_tell": 5}, "mean_difference": 0.046, "mean_absolute_difference_as_percent_of_the_mean_size": 6.4, "mean_absolute_difference_in_changes_between_members_as_percent_of_their_mean_size": 15.8}, "RPBE against r²SCAN+rVV10": {"on_each_member's_sign": {"agree": 5, "disagree": 0}, "on_each_pair's_order": {"agree": 7, "disagree": 0, "too_close_to_tell": 3}, "mean_difference": 0.164, "mean_absolute_difference_as_percent_of_the_mean_size": 23.0, "mean_absolute_difference_in_changes_between_members_as_percent_of_their_mean_size": 80.3}, "ωB97M-V on a cluster against r²SCAN+rVV10": {"on_each_member's_sign": {"agree": 5, "disagree": 0}, "on_each_pair's_order": {"agree": 6, "disagree": 0, "too_close_to_tell": 4}, "mean_difference": 0.072, "mean_absolute_difference_as_percent_of_the_mean_size": 11.2, "mean_absolute_difference_in_changes_between_members_as_percent_of_their_mean_size": 65.8}, "CCSD(T) on a cluster against r²SCAN+rVV10": {"on_each_member's_sign": {"agree": 3, "disagree": 0}, "on_each_pair's_order": {"agree": 2, "disagree": 0, "too_close_to_tell": 1}, "mean_difference": 0.19, "mean_absolute_difference_as_percent_of_the_mean_size": 24.8, "mean_absolute_difference_in_changes_between_members_as_percent_of_their_mean_size": 69.7}}}, {"quantity": "the saddle's energy from the gas, in eV", "methods_and_checks": ["Plane-wave PAW DFT on slabs in VASP 6.6.1, with no zero-point terms. A learned potential proposed the structures, r²SCAN+rVV10 converged them, and any other method is a single point on those. Where 17 saddles from the same search were set against experiments, mostly for small molecules on silicon and metals, r²SCAN+rVV10's energy from the gas was off by 0.38 eV on average (70% of their mean size), and too low in 16. Against seven measured activation energies of eliminations from silanes, halodisilanes and germanes in the gas, r²SCAN+rVV10 with zero-point terms was off by 0.18 eV on average (8%), and missed our mark on the changes between like reactions (0.28 eV off, or about 100% of their mean size). On those molecules ωB97M-V (7%) and CCSD(T) (5%) met our marks. The highest step of one atom's removal didn't predict the measured activation energies of eight whole etches of Si and SiO₂, and missed our mark. Three of those, all by halogens or their atoms, had a stage for which no path to a stable product was found, and the other five were off by 0.8 eV on average (about 80%). These checks, and any counts of repeated searches, are from calculations in our DFT code, another code. The quickest 26 of 28 steps that were searched afresh in both codes had the same sort of outcome, though in one a search found only a part of the path. Their r²SCAN+rVV10 barriers and other energies differed by a mean 0.018 eV (under 2%), and by at most 0.05 eV but for two reaction energies (0.13 and 0.28 eV), whose searches probably found different products. The other 2 weren't compared. RPBE has no dispersion term, so can put a state that dispersion binds, as it does a large adsorbed molecule, far too high. The methods' agreement is therefore also counted without it. A value “on a cluster” is a hybrid's on the slab, corrected to the named method on a cluster that is cut from it, and so isn't independent of that hybrid's."], "members": [{"member": "Ge", "note": "Its own record lists a doubt. The bond may stay as a dative one, so this is an addition across it.", "r²SCAN+rVV10": 0.19, "CCSD(T) on a cluster": 0.59, "HSE06-D3(BJ)": 0.41, "rev-vdW-DF2": 0.28, "RPBE": 0.84, "ωB97M-V on a cluster": 0.43}, {"member": "Hf", "note": "Its own record lists a doubt. The bond may stay as a dative one, so this is an addition across it.", "r²SCAN+rVV10": -0.16, "HSE06-D3(BJ)": -0.02, "rev-vdW-DF2": -0.02, "RPBE": 0.32, "ωB97M-V on a cluster": -0.06}, {"member": "Sn", "note": "Its own record lists a doubt. Its saddle is very loose, or another motion's. The bond may stay as a dative one, so this is an addition across it.", "r²SCAN+rVV10": -0.13, "CCSD(T) on a cluster": 0.11, "HSE06-D3(BJ)": 0.01, "rev-vdW-DF2": -0.03, "RPBE": 0.36, "ωB97M-V on a cluster": 0.05}, {"member": "Ti", "note": "Its own record lists a doubt. The bond may stay as a dative one, so this is an addition across it.", "r²SCAN+rVV10": -0.11, "CCSD(T) on a cluster": 0.06, "HSE06-D3(BJ)": 0.03, "rev-vdW-DF2": 0.0, "RPBE": 0.4, "ωB97M-V on a cluster": 0.04}, {"member": "Zr", "note": "Its own record lists a doubt. The bond may stay as a dative one, so this is an addition across it.", "r²SCAN+rVV10": -0.2, "HSE06-D3(BJ)": -0.05, "rev-vdW-DF2": -0.06, "RPBE": 0.28, "ωB97M-V on a cluster": -0.09}], "agreement": {"margin": 0.03, "all methods but CCSD(T) on a cluster and RPBE and ωB97M-V on a cluster": {"on_each_member's_sign": {"agree": 2, "disagree": 0, "too_close_to_tell": 3}, "on_each_pair's_order": {"agree": 5, "disagree": 0, "too_close_to_tell": 5}}, "all methods": {"on_each_member's_sign": {"agree": 1, "disagree": 4}, "on_each_pair's_order": {"agree": 5, "disagree": 1, "too_close_to_tell": 4}}, "HSE06-D3(BJ) against r²SCAN+rVV10": {"on_each_member's_sign": {"agree": 2, "disagree": 0, "too_close_to_tell": 3}, "on_each_pair's_order": {"agree": 7, "disagree": 0, "too_close_to_tell": 3}, "mean_difference": 0.158, "mean_absolute_difference_as_percent_of_the_mean_size": 100.0, "mean_absolute_difference_in_changes_between_members_as_percent_of_their_mean_size": 20.5}, "rev-vdW-DF2 against r²SCAN+rVV10": {"on_each_member's_sign": {"agree": 2, "disagree": 0, "too_close_to_tell": 3}, "on_each_pair's_order": {"agree": 6, "disagree": 0, "too_close_to_tell": 4}, "mean_difference": 0.116, "mean_absolute_difference_as_percent_of_the_mean_size": 73.4, "mean_absolute_difference_in_changes_between_members_as_percent_of_their_mean_size": 16.9}, "RPBE against r²SCAN+rVV10": {"on_each_member's_sign": {"agree": 1, "disagree": 4}, "on_each_pair's_order": {"agree": 8, "disagree": 0, "too_close_to_tell": 2}, "mean_difference": 0.522, "mean_absolute_difference_as_percent_of_the_mean_size": 330.4, "mean_absolute_difference_in_changes_between_members_as_percent_of_their_mean_size": 44.6}, "ωB97M-V on a cluster against r²SCAN+rVV10": {"on_each_member's_sign": {"agree": 3, "disagree": 2}, "on_each_pair's_order": {"agree": 7, "disagree": 0, "too_close_to_tell": 3}, "mean_difference": 0.156, "mean_absolute_difference_as_percent_of_the_mean_size": 98.7, "mean_absolute_difference_in_changes_between_members_as_percent_of_their_mean_size": 42.2}, "CCSD(T) on a cluster against r²SCAN+rVV10": {"on_each_member's_sign": {"agree": 1, "disagree": 2}, "on_each_pair's_order": {"agree": 2, "disagree": 0, "too_close_to_tell": 1}, "mean_difference": 0.27, "mean_absolute_difference_as_percent_of_the_mean_size": 188.4, "mean_absolute_difference_in_changes_between_members_as_percent_of_their_mean_size": 71.9}}}, {"quantity": "the adsorption energy, in eV", "methods_and_checks": ["Plane-wave PAW DFT on slabs in VASP 6.6.1, with no zero-point terms. A learned potential proposed the structures, r²SCAN+rVV10 converged them, and any other method is a single point on those. Where 17 saddles from the same search were set against experiments, mostly for small molecules on silicon and metals, r²SCAN+rVV10's energy from the gas was off by 0.38 eV on average (70% of their mean size), and too low in 16. Against seven measured activation energies of eliminations from silanes, halodisilanes and germanes in the gas, r²SCAN+rVV10 with zero-point terms was off by 0.18 eV on average (8%), and missed our mark on the changes between like reactions (0.28 eV off, or about 100% of their mean size). On those molecules ωB97M-V (7%) and CCSD(T) (5%) met our marks. The highest step of one atom's removal didn't predict the measured activation energies of eight whole etches of Si and SiO₂, and missed our mark. Three of those, all by halogens or their atoms, had a stage for which no path to a stable product was found, and the other five were off by 0.8 eV on average (about 80%). These checks, and any counts of repeated searches, are from calculations in our DFT code, another code. The quickest 26 of 28 steps that were searched afresh in both codes had the same sort of outcome, though in one a search found only a part of the path. Their r²SCAN+rVV10 barriers and other energies differed by a mean 0.018 eV (under 2%), and by at most 0.05 eV but for two reaction energies (0.13 and 0.28 eV), whose searches probably found different products. The other 2 weren't compared. RPBE has no dispersion term, so can put a state that dispersion binds, as it does a large adsorbed molecule, far too high. The methods' agreement is therefore also counted without it. A value “on a cluster” is a hybrid's on the slab, corrected to the named method on a cluster that is cut from it, and so isn't independent of that hybrid's."], "members": [{"member": "Ge", "note": "Its own record lists a doubt. The bond may stay as a dative one, so this is an addition across it.", "r²SCAN+rVV10": -0.78, "CCSD(T) on a cluster": -0.71, "HSE06-D3(BJ)": -0.71, "rev-vdW-DF2": -0.72, "RPBE": -0.49, "ωB97M-V on a cluster": -0.72}, {"member": "Hf", "note": "Its own record lists a doubt. The bond may stay as a dative one, so this is an addition across it.", "r²SCAN+rVV10": -0.82, "HSE06-D3(BJ)": -0.7, "rev-vdW-DF2": -0.75, "RPBE": -0.42, "ωB97M-V on a cluster": -0.67}, {"member": "Sn", "note": "Its own record lists a doubt. The bond may stay as a dative one, so this is an addition across it.", "r²SCAN+rVV10": -0.79, "CCSD(T) on a cluster": -0.71, "HSE06-D3(BJ)": -0.72, "rev-vdW-DF2": -0.74, "RPBE": -0.45, "ωB97M-V on a cluster": -0.74}, {"member": "Ti", "note": "Its own record lists a doubt. The bond may stay as a dative one, so this is an addition across it.", "r²SCAN+rVV10": -0.75, "CCSD(T) on a cluster": -0.68, "HSE06-D3(BJ)": -0.68, "rev-vdW-DF2": -0.7, "RPBE": -0.41, "ωB97M-V on a cluster": -0.7}, {"member": "Zr", "note": "Its own record lists a doubt. The bond may stay as a dative one, so this is an addition across it.", "r²SCAN+rVV10": -0.81, "HSE06-D3(BJ)": -0.69, "rev-vdW-DF2": -0.74, "RPBE": -0.41, "ωB97M-V on a cluster": -0.66}], "agreement": {"margin": 0.03, "all methods but CCSD(T) on a cluster and RPBE and ωB97M-V on a cluster": {"on_each_member's_sign": {"agree": 5, "disagree": 0}, "on_each_pair's_order": {"agree": 1, "disagree": 0, "too_close_to_tell": 9}}, "all methods": {"on_each_member's_sign": {"agree": 5, "disagree": 0}, "on_each_pair's_order": {"agree": 0, "disagree": 2, "too_close_to_tell": 8}}, "HSE06-D3(BJ) against r²SCAN+rVV10": {"on_each_member's_sign": {"agree": 5, "disagree": 0}, "on_each_pair's_order": {"agree": 1, "disagree": 0, "too_close_to_tell": 9}, "mean_difference": 0.09, "mean_absolute_difference_as_percent_of_the_mean_size": 11.4, "mean_absolute_difference_in_changes_between_members_as_percent_of_their_mean_size": 88.2}, "rev-vdW-DF2 against r²SCAN+rVV10": {"on_each_member's_sign": {"agree": 5, "disagree": 0}, "on_each_pair's_order": {"agree": 3, "disagree": 0, "too_close_to_tell": 7}, "mean_difference": 0.06, "mean_absolute_difference_as_percent_of_the_mean_size": 7.6, "mean_absolute_difference_in_changes_between_members_as_percent_of_their_mean_size": 35.3}, "RPBE against r²SCAN+rVV10": {"on_each_member's_sign": {"agree": 5, "disagree": 0}, "on_each_pair's_order": {"agree": 1, "disagree": 1, "too_close_to_tell": 8}, "mean_difference": 0.354, "mean_absolute_difference_as_percent_of_the_mean_size": 44.8, "mean_absolute_difference_in_changes_between_members_as_percent_of_their_mean_size": 164.7}, "ωB97M-V on a cluster against r²SCAN+rVV10": {"on_each_member's_sign": {"agree": 5, "disagree": 0}, "on_each_pair's_order": {"agree": 1, "disagree": 2, "too_close_to_tell": 7}, "mean_difference": 0.092, "mean_absolute_difference_as_percent_of_the_mean_size": 11.6, "mean_absolute_difference_in_changes_between_members_as_percent_of_their_mean_size": 176.5}, "CCSD(T) on a cluster against r²SCAN+rVV10": {"on_each_member's_sign": {"agree": 3, "disagree": 0}, "on_each_pair's_order": {"agree": 0, "disagree": 0, "too_close_to_tell": 3}, "mean_difference": 0.0733, "mean_absolute_difference_as_percent_of_the_mean_size": 9.5, "mean_absolute_difference_in_changes_between_members_as_percent_of_their_mean_size": null}}}, {"quantity": "the reaction energy, in eV", "methods_and_checks": ["Plane-wave PAW DFT on slabs in VASP 6.6.1, with no zero-point terms. A learned potential proposed the structures, r²SCAN+rVV10 converged them, and any other method is a single point on those. Where 17 saddles from the same search were set against experiments, mostly for small molecules on silicon and metals, r²SCAN+rVV10's energy from the gas was off by 0.38 eV on average (70% of their mean size), and too low in 16. Against seven measured activation energies of eliminations from silanes, halodisilanes and germanes in the gas, r²SCAN+rVV10 with zero-point terms was off by 0.18 eV on average (8%), and missed our mark on the changes between like reactions (0.28 eV off, or about 100% of their mean size). On those molecules ωB97M-V (7%) and CCSD(T) (5%) met our marks. The highest step of one atom's removal didn't predict the measured activation energies of eight whole etches of Si and SiO₂, and missed our mark. Three of those, all by halogens or their atoms, had a stage for which no path to a stable product was found, and the other five were off by 0.8 eV on average (about 80%). These checks, and any counts of repeated searches, are from calculations in our DFT code, another code. The quickest 26 of 28 steps that were searched afresh in both codes had the same sort of outcome, though in one a search found only a part of the path. Their r²SCAN+rVV10 barriers and other energies differed by a mean 0.018 eV (under 2%), and by at most 0.05 eV but for two reaction energies (0.13 and 0.28 eV), whose searches probably found different products. The other 2 weren't compared. RPBE has no dispersion term, so can put a state that dispersion binds, as it does a large adsorbed molecule, far too high. The methods' agreement is therefore also counted without it. A value “on a cluster” is a hybrid's on the slab, corrected to the named method on a cluster that is cut from it, and so isn't independent of that hybrid's."], "members": [{"member": "Ge", "note": "Its own record lists a doubt. The bond may stay as a dative one, so this is an addition across it.", "r²SCAN+rVV10": -0.23, "CCSD(T) on a cluster": 0.12, "HSE06-D3(BJ)": 0.01, "rev-vdW-DF2": -0.1, "RPBE": 0.45, "ωB97M-V on a cluster": -0.03}, {"member": "Hf", "note": "Its own record lists a doubt. The bond may stay as a dative one, so this is an addition across it.", "r²SCAN+rVV10": -1.74, "HSE06-D3(BJ)": -1.52, "rev-vdW-DF2": -1.53, "RPBE": -1.02, "ωB97M-V on a cluster": -1.65}, {"member": "Sn", "note": "Its own record lists a doubt. The bond may stay as a dative one, so this is an addition across it.", "r²SCAN+rVV10": -1.29, "CCSD(T) on a cluster": -1.02, "HSE06-D3(BJ)": -1.06, "rev-vdW-DF2": -1.11, "RPBE": -0.61, "ωB97M-V on a cluster": -1.13}, {"member": "Ti", "note": "Its own record lists a doubt. The bond may stay as a dative one, so this is an addition across it.", "r²SCAN+rVV10": -1.05, "CCSD(T) on a cluster": -0.84, "HSE06-D3(BJ)": -0.85, "rev-vdW-DF2": -0.88, "RPBE": -0.35, "ωB97M-V on a cluster": -0.92}, {"member": "Zr", "note": "Its own record lists a doubt. The bond may stay as a dative one, so this is an addition across it.", "r²SCAN+rVV10": -1.77, "HSE06-D3(BJ)": -1.58, "rev-vdW-DF2": -1.57, "RPBE": -1.05, "ωB97M-V on a cluster": -1.7}], "agreement": {"margin": 0.03, "all methods but CCSD(T) on a cluster and RPBE and ωB97M-V on a cluster": {"on_each_member's_sign": {"agree": 4, "disagree": 0, "too_close_to_tell": 1}, "on_each_pair's_order": {"agree": 9, "disagree": 0, "too_close_to_tell": 1}}, "all methods": {"on_each_member's_sign": {"agree": 4, "disagree": 1}, "on_each_pair's_order": {"agree": 9, "disagree": 0, "too_close_to_tell": 1}}, "HSE06-D3(BJ) against r²SCAN+rVV10": {"on_each_member's_sign": {"agree": 4, "disagree": 0, "too_close_to_tell": 1}, "on_each_pair's_order": {"agree": 9, "disagree": 0, "too_close_to_tell": 1}, "mean_difference": 0.216, "mean_absolute_difference_as_percent_of_the_mean_size": 17.8, "mean_absolute_difference_in_changes_between_members_as_percent_of_their_mean_size": 3.4}, "rev-vdW-DF2 against r²SCAN+rVV10": {"on_each_member's_sign": {"agree": 5, "disagree": 0}, "on_each_pair's_order": {"agree": 9, "disagree": 0, "too_close_to_tell": 1}, "mean_difference": 0.178, "mean_absolute_difference_as_percent_of_the_mean_size": 14.6, "mean_absolute_difference_in_changes_between_members_as_percent_of_their_mean_size": 5.0}, "RPBE against r²SCAN+rVV10": {"on_each_member's_sign": {"agree": 4, "disagree": 1}, "on_each_pair's_order": {"agree": 9, "disagree": 0, "too_close_to_tell": 1}, "mean_difference": 0.7, "mean_absolute_difference_as_percent_of_the_mean_size": 57.6, "mean_absolute_difference_in_changes_between_members_as_percent_of_their_mean_size": 3.2}, "ωB97M-V on a cluster against r²SCAN+rVV10": {"on_each_member's_sign": {"agree": 4, "disagree": 0, "too_close_to_tell": 1}, "on_each_pair's_order": {"agree": 9, "disagree": 0, "too_close_to_tell": 1}, "mean_difference": 0.13, "mean_absolute_difference_as_percent_of_the_mean_size": 10.7, "mean_absolute_difference_in_changes_between_members_as_percent_of_their_mean_size": 8.8}, "CCSD(T) on a cluster against r²SCAN+rVV10": {"on_each_member's_sign": {"agree": 2, "disagree": 1}, "on_each_pair's_order": {"agree": 3, "disagree": 0}, "mean_difference": 0.277, "mean_absolute_difference_as_percent_of_the_mean_size": 32.3, "mean_absolute_difference_in_changes_between_members_as_percent_of_their_mean_size": 13.2}}}]}